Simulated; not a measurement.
{"formula": "CeNi2Al3", "space_group": "P6/mmm", "property": "a calculation that gave no result", "of": {"calculation": "magnetocrystalline anisotropy", "settings": {"functional": "r2SCAN", "self-consistent": false}}, "method": {"name": "magnetocrystalline anisotropy, for the crystal as relaxed in r²SCAN", "program": "dft"}, "notes": ["The remaining notes are on the crystal's structure and ground state.", "r²SCAN leaves the 4f electron of trivalent Ce at the Fermi level, which can make an insulator a metal. A partly filled 4f shell has several states in r²SCAN, and a calculation can end in one that is up to 0.1 eV per atom above the lowest.", "r²SCAN can give a metal moments that are too large, or that the real one lacks, and can choose the wrong order."], "structure": {"cell": {"a": 5.267, "c": 4.023}, "sites": [["Ce", "1a", 0, 0, 0], ["Ni", "2c", "1/3", "2/3", 0], ["Al", "3g", 0.5, 0, 0.5]], "relaxed_in": "r²SCAN", "starting_structure": "a calculated one from the Materials Project"}, "ground_state": {"method": "r²SCAN", "program": "dft", "energy_above_hull_meV_per_atom": 13, "magnetic_order": "antiferromagnetic"}, "notes_on_the_results": {"notes": ["The anisotropy is not settled, since the spins' response to spin–orbit coupling could not be solved.", "The remaining notes are on the crystal's structure and ground state.", "The crystal lies 13 meV per atom above another structure of this formula, one built by analogy with a form of LaNi₂Al₃, in space group Cmcm."]}, "run_times": {"this_calculation": ["r²SCAN single point with force-theorem magnetic anisotropy, stopped by an error (12 atoms, 216 k-points, spin-polarised): 89 s on 16 vCPUs (AMD EPYC)."]}}